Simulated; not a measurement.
{"reaction": "Ga(OAc) → Ga + OAc", "what": "Loss of OAc from (acetato)gallium as a radical, in the gas", "ligands": {"OAc": "acetato"}, "about": "Each species is calculated as one uncharged molecule in vacuum, in its lowest form found, whatever its form in a real solid, liquid or vapour. Molecules are chosen to fill series, and some have never been made.", "series": ["Loss of OAc from M(OAc) as a radical, in the gas", "Loss of X from GaX as a radical, in the gas"], "method": {"program": "The DFT code, in Gaussian basis sets, with all electrons and scalar relativity (X2C).", "structures": "Shapes, conformers and spins were searched with the learned potential OrbMol-v2. The lowest few of each spin were then relaxed in PBE0-D3(BJ), which also gave the harmonic vibrations. That used x2c-TZVPPall on C and H, and the energies' basis on other atoms.", "energies": "Single points on those structures, each with a search for lower electronic states, in x2c-TZVPPall (quadruple zeta from K on) with added diffuse functions, and with no counterpoise correction. Open shells are unrestricted, and so is a singlet where that lowers it. Each species has the spin that is lowest in ωB97M-V, which is the main method. ωB97M(2) is a double hybrid.", "CCSD(T)": "On restricted Hartree–Fock orbitals, in x2c-TZVPPall, plus MP2's change on going to x2c-QZVPPall with added diffuse functions. Hf to Hg instead have cc-pwCVTZ-PP and cc-pwCVQZ-PP, with core potentials. The valence is correlated, with any shells just under it, and the rest is frozen. It isn't extrapolated to a complete basis. Where CCSD(T)'s reference wasn't Hartree–Fock's lowest determinant, both runs of MP2 kept that reference, by maximum overlap. ", "thermal_terms": "An ideal gas at 1 bar, of rigid rotors with PBE0-D3(BJ)'s unscaled harmonic vibrations. The entropy of modes under about 100 cm⁻¹ is damped by Grimme's formula. Only one conformer counts, so entropies and free energies of floppy molecules are rough. All the methods share these terms, and the spin–orbit shift.", "charges_and_bond_orders": "Intrinsic charges and spin populations come from the DFT code's own form of intrinsic atomic orbitals, and bond orders are Wiberg–Mayer indices in similar orbitals.", "spin_orbit_coupling": "Only degenerate radicals' first-order lowering is counted, from their PBE0 orbitals, or for a free atom from the DFT code's built-in PBE atom."}, "check_against_measurements": "This reaction counts as unchecked, as the check had too few cases like it. On 36 measured main-group bond enthalpies (nearly all to H, halogens or alkyls, and none of them to Ga or In), ωB97M-V is off by a mean of 10 kJ/mol (3.1%), and passes the marks that were set beforehand.", "check_of_the_search": "Of 139 random reactions that were searched again, with 2.5 times the effort and other random starts, 0 of 263 species and 2 of 32 saddles came out over 4 kJ/mol lower. The largest fall in a barrier was 41 kJ/mol (13%). The reaction enthalpies moved by a mean of 0.1 kJ/mol (0.04%). That leaves out 1 whose repeat hadn't ended.", "doubts": ["Some of these results are doubtful; see the notes after them."], "products_less_reactants": {"enthalpy_at_298_K_kJ_per_mol": {"ωB97M-V": 460.3, "PBE0-D3(BJ)": 437.1, "r²SCAN-D4": 428.3, "ωB97M(2)": 460.2, "CCSD(T)": 458.4}, "agreement": "The 5 values agree on its sign. They span 32 kJ/mol, or 7% of ωB97M-V's.", "its_parts_kJ_per_mol": {"ωB97M-V electronic energy": 472.9, "spin–orbit shift": -7.1, "PBE0-D3(BJ) zero-point energy": -7.5, "heating to 298 K": 2.1}, "PBE0-D3(BJ)_entropy_at_298_K_J_per_mol_K": 124, "ωB97M-V_Gibbs_energy_at_1_bar_kJ_per_mol": {"298 K": 423, "500 K": 397, "700 K": 371}, "D3(BJ)_dispersion's_part_of_PBE0's_value_kJ_per_mol": 4.3}, "the_broken_bond_in_PBE0-D3(BJ)": {"ligand": "OAc", "binds": "by 2 of its 2 possible donor atoms", "distances_Å": {"Ga–O": [2.127, 2.129]}, "sum_of_those_bonds'_orders": 0.79, "ligand's_intrinsic_charge_e": -0.51, "ligand's_Bader_charge_e": -0.75, "electronic_energy_to_part_the_unrelaxed_fragments_kJ_per_mol": 461, "their_relaxation_afterwards_kJ_per_mol": {"the rest": 0, "the ligand": -12}}, "ceilings_on_the_rate": {"method": "A rough ceiling, as no path was searched: the equilibrium constant, times the rate at which the two products would rejoin if every collision of hard spheres 5 Å across did so, and at most kT/h. A barrier to rejoining, a change of spin or the need to line up makes the real rate lower, perhaps by powers of ten. It's the forward rate alone, in the high-pressure limit, so a small molecule at a reactor's pressure can be far slower, and a surface far faster. The rates aren't checked against measurements, and an error of 10 kJ/mol changes one 8-fold at 300 °C. The methods share their entropies, whose error can be tenfold too, and isn't in the spread.", "200 °C": {"log10_of_the_rate_per_s": {"ωB97M-V": -34.4, "PBE0-D3(BJ)": -31.9, "r²SCAN-D4": -30.9, "ωB97M(2)": -34.4, "CCSD(T)": -34.2}, "spread_across_methods_in_powers_of_ten": 3.5, "in_ωB97M-V": {"set_by": "the products' parting", "ΔH_kJ_per_mol": 461, "log10_of_the_prefactor_of_exp(−ΔH/RT)_per_s": 16.5}}, "300 °C": {"log10_of_the_rate_per_s": {"ωB97M-V": -25.5, "PBE0-D3(BJ)": -23.4, "r²SCAN-D4": -22.6, "ωB97M(2)": -25.5, "CCSD(T)": -25.4}, "spread_across_methods_in_powers_of_ten": 2.9, "in_ωB97M-V": {"set_by": "the products' parting", "ΔH_kJ_per_mol": 462, "log10_of_the_prefactor_of_exp(−ΔH/RT)_per_s": 16.6}}, "400 °C": {"log10_of_the_rate_per_s": {"ωB97M-V": -19.3, "PBE0-D3(BJ)": -17.5, "r²SCAN-D4": -16.8, "ωB97M(2)": -19.3, "CCSD(T)": -19.1}, "spread_across_methods_in_powers_of_ten": 2.5, "in_ωB97M-V": {"set_by": "the products' parting", "ΔH_kJ_per_mol": 462, "log10_of_the_prefactor_of_exp(−ΔH/RT)_per_s": 16.6}}}, "species": [{"species": "Ga(OAc)", "name": "(acetato)gallium", "formula": "C2H3GaO2", "spin": "singlet", "spins_tried": ["singlet", "triplet"], "starts_relaxed": {"by the learned potential": 30, "by DFT, until clearly higher": 7}, "in_PBE0-D3(BJ)": {"bonds_to_the_centre": [{"ligand": "OAc", "count": 1, "binds": "by 2 of its 2 possible donor atoms", "distances_Å": {"Ga–O": [2.127, 2.129]}, "sum_of_those_bonds'_orders": 0.79, "ligand's_intrinsic_charge_e": -0.51}], "angles_degrees": {"O–Ga–O": [62]}, "centre's_charge_e": {"intrinsic": 0.51, "Bader": 0.75}, "dipole_moment_D": 0.58, "highest_filled_level_eV": -6.96, "orbital_gap_eV": 5.5, "zero_point_energy_kJ_per_mol": 132.5, "entropy_at_298_K_J_per_mol_K": 330, "strongest_harmonic_infrared_bands_[cm⁻¹,km/mol]": [[298, 85], [696, 102], [1464, 55], [1516, 312], [1574, 177]], "atoms_Å": "Ga 0.000 0.000 0.000; O 0.109 2.038 0.606; C -0.966 2.267 -0.022; C -1.535 3.647 -0.063; O -1.543 1.321 -0.634; H -1.239 4.210 0.819; H -2.618 3.609 -0.163; H -1.132 4.154 -0.943"}}, {"species": "Ga", "name": "gallium atom", "formula": "Ga", "spin": "doublet", "⟨S²⟩_in_ωB97M-V": 0.753, "spins_tried": ["doublet", "quartet"], "in_PBE0-D3(BJ)": {"centre's_intrinsic_spin_population": 1.0, "dipole_moment_D": 0.0, "highest_filled_level_eV": -3.76, "orbital_gap_eV": 1.87, "zero_point_energy_kJ_per_mol": 0.0, "entropy_at_298_K_J_per_mol_K": 169, "atoms_Å": "Ga 0.000 0.000 0.000"}}, {"species": "OAc", "name": "the neutral radical of the acetato ligand", "formula": "C2H3O2", "smiles": "CC([O])=O", "spin": "doublet", "⟨S²⟩_in_ωB97M-V": 0.757}], "notes_on_the_results": {"doubts": ["The DFT code warned of OAc in CCSD(T) (other roots, reference not lowest), so that method's value is less sure."]}, "run_times": ["search over shapes, conformers and spins, with the learned potential OrbMol-v2, 2 runs (7 to 8 atoms): 19 to 34 s each on 4 vCPUs (AMD EPYC).", "PBE0-D3(BJ) relaxations and vibrations, in the DFT code, 3 runs (1 to 8 atoms): 8 to 359 s each on 4 vCPUs (AMD EPYC).", "single points in four functionals, with PBE0's charges and bond orders, in the DFT code, 3 runs (1 to 8 atoms): 12 to 69 s each on 4 vCPUs (AMD EPYC).", "CCSD(T) in a triple-zeta basis, and MP2 in a quadruple-zeta one, in the DFT code, 3 runs (7 to 8 atoms): 37 to 77 s each on 8 vCPUs (AMD EPYC, Intel Xeon).", "CCSD(T) in a triple-zeta basis, and MP2 in a quadruple-zeta one, in the DFT code (1 atoms): 7 s on 4 vCPUs (AMD EPYC).", "PBE0-D3(BJ) single points of the two unrelaxed fragments, in the DFT code (1 atoms): 12 s on 4 vCPUs (AMD EPYC)."]}